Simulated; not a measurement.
{"formula": "CuZn3InS5", "space_group": "P1", "property": "electronic permittivity and Born charges", "method": {"name": "HSE06 perturbation theory, with the ions held, on the structure from r²SCAN", "program": "dft", "known_error": "In our tests of HSE06 on 19 crystals without moments, the electronic permittivity was typically 2% from the measured one, and at worst 35% too low."}, "notes": ["Those differ slightly, which adds to the error of any difference between the runs, and can by itself fail a check.", "The indices and the reflectance, at normal incidence, hold well below the gap and above the vibrations, and the polarisability is by Clausius and Mossotti's relation. A single permittivity is a mean over directions, and the single index and the reflectance follow from the mean electronic permittivity. The principal indices are listed lowest first, and the birefringence is their spread.", "Tensors have x along a and y in the plane of a and b, and a Born tensor is that of the atom at its site's listed position, with a row for each direction of the field. An element's sites are numbered in the structure's order.", "The structure's stability wasn't tested in HSE06.", "The remaining notes are on the crystal's structure and ground state.", "r²SCAN puts Cu's and Ag's filled d levels too high, so such a compound's gap is typically 0.6 to 1.1 eV too narrow, and can close."], "caution": "Some of these results are doubtful; see the notes after them.", "structure": {"cell": {"a": 6.321, "b": 6.658, "c": 10.172, "alpha": 109.11, "beta": 90.02, "gamma": 89.97}, "sites": [["Cu", "1a", 0, 0, 0], ["Cu", "1a", 0.4993, 0.8712, 0.3973], ["Zn", "1a", 0.0033, 0.2028, 0.4015], ["Zn", "1a", 0.4972, 0.265, 0.2067], ["Zn", "1a", 0.496, 0.4629, 0.5892], ["Zn", "1a", 0.4987, 0.6697, 0.0017], ["Zn", "1a", 0.9903, 0.4022, 0.7944], ["Zn", "1a", 0.9972, 0.7995, 0.598], ["In", "1a", 0.499, 0.0616, 0.7994], ["In", "1a", 0.9978, 0.5984, 0.1997], ["S", "1a", 0.3627, 0.9988, 0.0099], ["S", "1a", 0.3657, 0.4143, 0.7971], ["S", "1a", 0.3674, 0.7907, 0.5868], ["S", "1a", 0.3694, 0.1957, 0.3999], ["S", "1a", 0.3907, 0.6001, 0.2006], ["S", "1a", 0.8624, 0.88, 0.4077], ["S", "1a", 0.8675, 0.2478, 0.1984], ["S", "1a", 0.8677, 0.6714, 0.9895], ["S", "1a", 0.8672, 0.4698, 0.5974], ["S", "1a", 0.8913, 0.0678, 0.8014]], "relaxed_in": "r²SCAN", "starting_structure": "a calculated one from the Materials Project"}, "values": {"electronic_permittivity": 5.66, "refractive_index": 2.38, "principal_refractive_indices": [2.365, 2.372, 2.4], "birefringence": 0.036, "reflectance_below_the_gap": 0.167, "electronic_polarisability_Å3_per_formula_unit": 29.4, "electronic_permittivity_tensor": [[5.76, 0, -0.01], [0, 5.59, 0], [-0.01, 0, 5.62]], "born_charges_e": [{"site": "Cu1", "mean": 0.73, "tensor": [[0.76, 0.01, -0.02], [0.01, 0.71, 0.01], [0, 0.01, 0.71]]}, {"site": "Cu2", "mean": 0.74, "tensor": [[0.76, -0.02, -0.02], [-0.02, 0.76, -0.02], [0.01, 0.01, 0.69]]}, {"site": "Zn1", "mean": 2.01, "tensor": [[2.07, -0.01, -0.01], [0.03, 2.01, -0.15], [0.01, 0.11, 1.96]]}, {"site": "Zn2", "mean": 2.02, "tensor": [[2.09, -0.13, -0.03], [0.13, 1.95, -0.01], [0.05, 0.03, 2.02]]}, {"site": "Zn3", "mean": 2.02, "tensor": [[2.06, 0, 0.04], [-0.01, 2.0, -0.12], [-0.02, 0.14, 1.99]]}, {"site": "Zn4", "mean": 2.0, "tensor": [[2.07, 0.07, -0.13], [-0.06, 2.01, 0.11], [0.14, -0.11, 1.93]]}, {"site": "Zn5", "mean": 2.03, "tensor": [[2.07, 0.13, -0.01], [-0.11, 1.98, -0.03], [-0.02, 0.07, 2.03]]}, {"site": "Zn6", "mean": 2.02, "tensor": [[2.09, -0.07, -0.14], [0.04, 1.96, 0.02], [0.18, -0.08, 2.0]]}, {"site": "In1", "mean": 2.83, "tensor": [[2.98, 0.02, 0.01], [0.03, 2.74, 0.03], [-0.03, 0, 2.79]]}, {"site": "In2", "mean": 2.84, "tensor": [[2.98, 0, 0.03], [0, 2.76, 0.02], [-0.03, 0, 2.76]]}, {"site": "S1", "mean": -1.86, "tensor": [[-1.39, -0.01, 0.06], [0, -2.04, -0.02], [-0.04, 0.09, -2.16]]}, {"site": "S2", "mean": -2.12, "tensor": [[-2.18, 0.04, -0.01], [0.06, -2.17, 0], [-0.04, -0.01, -2.0]]}, {"site": "S3", "mean": -1.87, "tensor": [[-2.1, 0.07, -0.22], [0.08, -1.88, -0.27], [-0.29, -0.39, -1.62]]}, {"site": "S4", "mean": -1.87, "tensor": [[-2.05, -0.17, 0.01], [-0.19, -1.51, 0.04], [0.01, -0.04, -2.05]]}, {"site": "S5", "mean": -1.9, "tensor": [[-2.26, 0.15, 0.3], [0.1, -1.86, 0.28], [0.19, 0.28, -1.58]]}, {"site": "S6", "mean": -1.86, "tensor": [[-1.38, 0.02, 0.05], [-0.02, -2.08, -0.08], [-0.05, -0.07, -2.12]]}, {"site": "S7", "mean": -1.9, "tensor": [[-2.12, -0.12, -0.17], [-0.19, -2.01, 0.35], [-0.19, 0.22, -1.56]]}, {"site": "S8", "mean": -1.9, "tensor": [[-2.11, 0.21, -0.06], [0.24, -1.43, 0.04], [-0.1, 0.03, -2.15]]}, {"site": "S9", "mean": -2.06, "tensor": [[-2.11, -0.01, 0.04], [0.01, -2.03, 0.05], [0.02, -0.02, -2.04]]}, {"site": "S10", "mean": -1.89, "tensor": [[-2.23, -0.19, 0.29], [-0.13, -1.87, -0.25], [0.18, -0.27, -1.58]]}]}, "ground_state": {"method": "r²SCAN", "program": "dft", "energy_above_hull_meV_per_atom": 11, "magnetic_order": "none"}, "notes_on_the_results": {"notes": ["The field's k-mesh was a little too coarse. So HSE06's response is corrected by two thirds of the change that r²SCAN shows from that mesh to a converged one, since HSE06's electronic permittivity changed by about that share in our tests. Uncorrected, the mean electronic permittivity is 5.55.", "Where the gap without exact exchange is narrow or closed, as it is here, HSE06's electronic permittivity can be far off."]}, "run_times": {"this_property": ["HSE06 single point (20 atoms, 24 k-points): 54 s on 16 vCPUs (AMD EPYC).", "HSE06 DFPT permittivity and Born charges with their ground state (20 atoms, 24 k-points): 25 min on 32 vCPUs (AMD EPYC).", "r²SCAN DFPT permittivity and Born charges with their ground state (20 atoms, 24 k-points): 2.7 min on 16 vCPUs (AMD EPYC).", "r²SCAN DFPT permittivity and Born charges with their ground state (20 atoms, 60 k-points, further k-points of its own for the field's response): 3.7 min on 16 vCPUs (AMD EPYC).", "Together these used 15 vCPU-hours."]}}